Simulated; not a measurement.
{"formula": "Ca3Ga3Si2", "space_group": "Cmcm", "property": "plasma frequency and Fermi velocity", "method": {"name": "r²SCAN", "program": "The DFT code and BoltzTraP2 26.3.1", "known_error": "In our tests on 28 metals, its plasma frequencies missed the measured ones by 13% in the median and were mostly too high, most of all in the magnets Fe and FeSn, at 1.7 and 2.6 times the measured."}, "notes": ["BoltzTraP2 interpolated the bands from 740 irreducible k-points. The sums over the Fermi surface are at 300 K, without spin–orbit coupling. The plasma frequency is Drude's, unscreened. All electrons are taken to have one mean free path λ, which isn't calculated. Correlations that make electrons heavier are left out."], "structure": {"cell": {"a": 4.055, "b": 11.381, "c": 15.704}, "sites": [["Ca", "4c", 0, 0.0502, 0.25], ["Ca", "8f", 0, 0.3476, 0.093], ["Ga", "4c", 0, 0.7771, 0.25], ["Ga", "8f", 0, 0.0697, 0.0562], ["Si", "8f", 0, 0.3557, 0.6192]], "relaxed_in": "r²SCAN", "starting_structure": "a calculated one from the Alexandria database"}, "values": {"plasma_frequency_eV": 2.85, "rms_fermi_velocity_1e5_m_per_s": 4.67, "resistivity_times_mean_free_path_1e-16_ohm_m2": 31.7, "lowest_plasma_frequency_eV": 1.52, "highest_plasma_frequency_eV": 4.0, "resistivity_times_mean_free_path_along_best_axis_1e-16_ohm_m2": 17.5, "resistivity_times_mean_free_path_along_worst_axis_1e-16_ohm_m2": 74.6}, "ground_state": {"method": "r²SCAN", "program": "dft", "energy_above_hull_meV_per_atom": 39, "magnetic_order": "none"}, "notes_on_the_results": {"notes": ["The plasma frequency is 4.00 eV along a, 2.45 along b and 1.52 along c, with a root mean square of 2.85. On their own k-mesh, these sums have 0.32 states per eV and atom at the Fermi level.", "The resistivity times λ is 17.5 × 10⁻¹⁶ Ω m² along a, 41.4 along b and 74.6 along c, with a harmonic mean of 31.7."]}, "run_times": {"this_property": ["r²SCAN single point with band energies, 7 runs (16 atoms, 180 k-points): from 15 s (bands at 50 k-points) to 47 s (bands at 320 k-points) on 16 vCPUs (AMD EPYC), summing to 4.0 min.", "BoltzTraP2, band interpolation and Boltzmann transport, 4 runs (16 atoms, 7 bands): from 3 s (50 irreducible k-points) to 6 s (740 irreducible k-points) on 4 vCPUs (AMD EPYC), summing to 16 s.", "Together these used 66 vCPU-minutes."]}}